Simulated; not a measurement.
{"formula": "Tl2BiFeO6", "space_group": "C2/c", "property": "Bader charges", "method": {"name": "r²SCAN+U (U = 2.5 eV on Fe), with Bader's analysis of the density", "program": "our DFT code", "known_error": "In our tests on over 100 crystals, our DFT code's and VASP's mean charges of an element differed by 0.01 e in the median, and by about 0.3 e at most, in perchlorates, where our DFT code's match a calculation with all the electrons."}, "notes": ["Sites are numbered by element in the order of the structure's list, and are given only where an element's atoms differ by 0.05 e or more.", "A Bader charge is not an oxidation state: in a salt it's usually smaller, and in an alloy it also counts how the atoms share the space.", "Our own script averages the atoms' charges, and gives any maximum of the density on a bond between two like atoms of a non-metal or metalloid to those atoms.", "The values leave out spin–orbit coupling.", "The remaining notes are on the crystal's structure and ground state.", "In our tests on oxides, the gap in r²SCAN with a U missed measured ones by 0.5 eV on average, and was about as often too wide as too narrow.", "r²SCAN+U can choose the wrong magnetic order, or give one to a crystal that really has none."], "values": {"mean_charges_e": {"Tl": 1.52, "Bi": 1.89, "Fe": 1.96, "O": -1.15}, "charges_of_unlike_sites_e": {"O1": -1.15, "O2": -1.18, "O3": -1.12}, "mean_basin_volumes_Å3": {"Tl": 19.0, "Bi": 19.4, "Fe": 7.8, "O": 14.3}}, "structure": {"cell": {"a": 10.368, "b": 10.114, "c": 5.769, "beta": 94.24}, "sites": [["Tl", "8f", 0.1851, 0.1048, 0.3047], ["Bi", "4e", 0, 0.3975, 0.25], ["Fe", "4e", 0, 0.7808, 0.25], ["O", "8f", 0.0966, 0.2462, 0.0689], ["O", "8f", 0.1124, 0.3651, 0.6073], ["O", "8f", 0.1267, 0.0851, 0.6559]], "relaxed_in": "r²SCAN+U (U = 2.5 eV on Fe)", "starting_structure": "a calculated one from the Alexandria database"}, "ground_state": {"method": "r²SCAN+U", "program": "our DFT code", "energy_above_hull_meV_per_atom": 126, "magnetic_order": "antiferromagnetic"}, "run_times": {"this_property": ["Our DFT code, r²SCAN+U single point with Bader charges (40 atoms, 64 k-points, spin-polarised): 2.8 min on 16 vCPUs (Intel Xeon)."]}}